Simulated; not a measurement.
{"formula": "CaGa2TeO6", "space_group": "C2/c", "property": "relaxed structure and formation energy", "method": {"name": "r²SCAN", "program": "dft", "known_error": "On oxides and halides in our tests, it missed measured formation enthalpies by 0.07 eV per atom and volumes by 1% on average. Its competing phases and elements may have used any of our builds. Put on one zero, their energies agreed within 0.13 meV per atom in nine of ten, but about one magnetic run in fifty ended in another state."}, "notes": ["A learned potential took the relaxation's first steps, and DFT finished it. No distortion of lower symmetry was looked for, except any that an order of spins or orbitals brings, so the crystal may be unstable against one.", "The values with spin–orbit coupling rest on a further run, with no atom moved. All the others leave it out.", "The hull is built from a list of measured and predicted phases of these elements, in the same method. Most of those were relaxed by a learned potential and then loosely by DFT, which in a few left the potential's cell as it was.", "A label such as O1 counts that element's sites, in the structure's order.", "The formation energy is relative to fcc Ca, α-Ga, trigonal Te and O₂ molecules.", "Our list of phases has no other structure of this formula, so none was compared.", "The gap in r²SCAN is typically 20 to 30% too narrow, by our tests."], "values": {"formation_energy_eV_per_atom": -2.027, "energy_above_hull_meV_per_atom": 84, "cohesive_energy_eV_per_atom": 4.73, "band_gap_eV": 3.49, "gap_is_direct": false, "least_direct_gap_eV": 3.51, "density_g_per_cm3": 4.97, "volume_Å3_per_atom": 13.47, "magnetic_order": "none", "formation_energy_with_spin_orbit_eV_per_atom": -2.02, "band_gap_with_spin_orbit_eV": 3.46, "least_direct_gap_with_spin_orbit_eV": 3.48, "dimensions_of_bonding": 3, "is_polar": false, "nearest_neighbours_Å": {"Ga–O": 1.83, "Te–O": 1.95, "Ca–O": 2.23}, "neighbours": {"Ca": "6 O (2 at 2.23, 2 at 2.36 and 2 at 2.44 Å) [2 more O at 3.27 Å]", "Ga": "4 O (2 at 1.83, 1 at 1.84 and 1 at 1.91 Å) [GaO₄ tetrahedron, angles 100 to 117°]", "Te": "4 O (2 at 1.95 and 2 at 2.06 Å)", "O1": "1 Ga at 1.91 Å, 1 Te at 1.95 Å (Ga–O–Te 129°) and 2 Ca at 2.36 and 2.44 Å", "O2": "1 Ga at 1.84 Å, 1 Te at 2.06 Å and 1 Ca at 2.23 Å", "O3": "2 Ga at 1.83 Å (134° apart)"}, "shortest_distances_of_other_pairs_Å": {"Ga–Ga": 3.37, "Ca–Ca": 3.44, "Ca–Ga": 3.49}, "lowest_mixture_of_other_formulas": [{"formula": "Ga2O3", "space_group": "C2/m", "share_of_atoms": 0.5, "formation_energy_eV_per_atom": -2.087, "structure_is_from": "the Materials Project"}, {"formula": "CaTeO3", "space_group": "P4_3", "share_of_atoms": 0.5, "formation_energy_eV_per_atom": -2.134}], "energy_above_that_mixture_meV_per_atom": 84}, "structure": {"cell": {"a": 10.372, "b": 9.229, "c": 5.845, "beta": 105.66}, "sites": [["Ca", "4e", 0, 0.0985, 0.25], ["Ga", "8f", 0.208, 0.4092, 0.2448], ["Te", "4e", 0, 0.7189, 0.25], ["O", "8f", 0.1032, 0.1244, 0.6601], ["O", "8f", 0.1189, 0.2503, 0.09], ["O", "8f", 0.1766, 0.4393, 0.5343]], "relaxed_in": "r²SCAN", "before_relaxation": {"source": "a calculated one from the Alexandria database", "space_group": "C2/c", "cell": {"a": 10.411, "b": 9.435, "c": 5.855, "beta": 104.84}, "sites": [["Ca", "4e", 0, 0.0977, 0.25], ["Ga", "8f", 0.2054, 0.4091, 0.2474], ["Te", "4e", 0, 0.7197, 0.25], ["O", "8f", 0.1042, 0.1227, 0.6594], ["O", "8f", 0.1179, 0.2515, 0.0927], ["O", "8f", 0.1716, 0.4388, 0.5396]]}}, "notes_on_the_results": {"notes": ["Through its 6 O, Ca shares edges with 2 Ca and 3 Te, and corners with 6 Ga. Through its 4 O, Ga shares corners with 3 Ca, 2 Ga (Ga–O–Ga 134°) and 2 Te. Through its 4 O, Te shares edges with 3 Ca, and corners with 4 Ga.", "No moments survive from a start with parallel spins.", "The band gap is indirect, from a point near k = (0.55, 0.12, 0.23) to the zone-boundary point k = (1, 0, 0). The least direct gap lies at a point near k = (0, 0.92, 0). Here k is in the reciprocal axes of the conventional cell."]}, "run_times": {"relaxation_and_ground_state": ["The learned potential PET-MAD, first guess at the structure, which DFT may not use (20 atoms): 16 s on 4 vCPUs (AMD EPYC).", "r²SCAN single point, 2 runs (20 atoms): 11 s (30 k-points) and 16 s (40 k-points, spin-polarised) on 4 vCPUs (AMD EPYC).", "r²SCAN single point (20 atoms, 144 k-points): 11 s on 16 vCPUs (AMD EPYC).", "r²SCAN relaxation (20 atoms, 40 k-points, 8 steps): 8 s on 16 vCPUs (AMD EPYC).", "r²SCAN single point with band energies (20 atoms, 40 k-points, bands at 88 k-points): 13 s on 16 vCPUs (AMD EPYC).", "r²SCAN single point with band energies, 2 runs (20 atoms, 40 k-points): 16 s (bands at 22 k-points) and 19 s (bands at 27 k-points) on 4 vCPUs (AMD EPYC).", "r²SCAN+SOC single point with band energies (20 atoms, 30 k-points, bands at 14 k-points): 16 s on 16 vCPUs (AMD EPYC).", "Together these used 18 vCPU-minutes."]}}